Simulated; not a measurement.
{"formula": "DyReB4", "space_group": "Pbam", "property": "relaxed structure and formation energy", "method": {"name": "r²SCAN", "program": "our DFT code", "known_error": "On compounds of trivalent lanthanides with 4f in the core in our tests, it missed measured volumes by 1.5% and five formation enthalpies by 0.1 eV per atom on average. Its competing phases and elements may have used one too. Put on one zero, their energies agreed within 0.13 meV per atom in nine of ten, but about one magnetic run in fifty ended in another state."}, "notes": ["A learned potential took the relaxation's first steps, and DFT finished it. No distortion of lower symmetry was looked for, except any that an order of spins or orbitals brings, so the crystal may be unstable against one.", "The values with spin–orbit coupling rest on a further run, with no atom moved. All the others leave it out. In our tests on six compounds, our DFT code and VASP differed by 0.01 eV per atom on average in the coupling's effect on the formation energy. The coupling's change in the states at the Fermi level is from a coarse mesh of k-points, which in our tests left it up to 0.06 per eV per atom off.", "The hull is built from a list of measured and predicted phases of these elements, in the same method. Most of those were relaxed by a learned potential and then loosely by DFT, which in a few left the potential's cell as it was.", "The states at the Fermi level are averaged over about 0.1 eV.", "A label such as B1 counts that element's sites, in the structure's order.", "The formation energy is relative to hcp Dy (taken without spin, though weak 5d moments would lower it by about 20 meV per atom), hcp Re and α-rhombohedral B.", "Our list of phases has no other structure of this formula, so none was compared.", "Dy is calculated as trivalent, with its 4f electrons held in the core, so their moment and levels are left out. Its PAW file is pslibrary's, regenerated with an added f projector that was set by agreement with VASP.", "Holding 4f in the core leaves false steps in formation energy from one lanthanide to the next. The energy above the hull mostly cancels these steps. A frozen 4f shell overstates the lanthanides' contraction. In our r²SCAN tests against measured cells, insulators' volumes were typically 2% too large with Pr or Nd and 1 to 2% too small with Dy to Tm, against 0.5% too large with Y, La or Lu.", "Its values with spin–orbit coupling are our DFT code's without it, plus the changes that VASP finds in r²SCAN, since our DFT code can't add it with our PAW files that hold 4f electrons in the core."], "values": {"formation_energy_eV_per_atom": -0.658, "energy_above_hull_meV_per_atom": 0, "band_gap_eV": 0.0, "states_at_fermi_level_per_eV_per_atom": 0.25, "unenhanced_sommerfeld_coefficient_mJ_per_K2_per_mol_of_atoms": 0.6, "density_g_per_cm3": 10.52, "volume_Å3_per_atom": 10.31, "magnetic_order_without_4f_moments": "none", "formation_energy_with_spin_orbit_eV_per_atom": -0.647, "band_gap_with_spin_orbit_eV": 0.0, "states_at_fermi_level_with_spin_orbit_per_eV_per_atom": 0.24, "dimensions_of_bonding": 3, "is_polar": false, "nearest_neighbours_Å": {"B–B": 1.74, "Re–B": 2.32, "Dy–B": 2.66}, "neighbours": {"Dy": "14 B at 2.66 to 2.80 Å, 4 Re (2 at 3.03, 1 at 3.09 and 1 at 3.10 Å) and 2 Dy at 3.61 Å", "Re": "10 B at 2.32 to 2.38 Å, 1 Re at 2.55 Å and 4 Dy (2 at 3.03, 1 at 3.09 and 1 at 3.10 Å)", "B1": "3 B (1 at 1.75, 1 at 1.82 and 1 at 1.85 Å), 2 Re at 2.36 Å and 4 Dy (2 at 2.71 and 2 at 2.80 Å)", "B2": "3 B (2 at 1.74 and 1 at 1.75 Å), 4 Re (2 at 2.37 and 2 at 2.38 Å) and 2 Dy at 2.66 Å", "B3": "3 B (1 at 1.74, 1 at 1.79 and 1 at 1.82 Å), 2 Re at 2.36 Å and 4 Dy (2 at 2.75 and 2 at 2.76 Å)", "B4": "3 B (2 at 1.82 and 1 at 1.85 Å), 2 Re at 2.32 Å and 4 Dy (2 at 2.74 and 2 at 2.79 Å)"}, "lowest_mixture_of_other_formulas": [{"formula": "Dy2ReB6", "space_group": "Pbam", "share_of_atoms": 0.75, "formation_energy_eV_per_atom": -0.703, "structure_is_from": "the Materials Project"}, {"formula": "ReB2", "space_group": "P6_3/mmc", "share_of_atoms": 0.25, "formation_energy_eV_per_atom": -0.459, "structure_is_from": "the Materials Project"}], "energy_above_that_mixture_meV_per_atom": -17}, "structure": {"cell": {"a": 5.957, "b": 11.523, "c": 3.606}, "sites": [["Dy", "4g", 0.1261, 0.1502, 0], ["Re", "4g", 0.1324, 0.4131, 0], ["B", "4h", 0.0231, 0.6919, 0.5], ["B", "4h", 0.1138, 0.5473, 0.5], ["B", "4h", 0.137, 0.9686, 0.5], ["B", "4h", 0.2132, 0.8154, 0.5]], "relaxed_in": "r²SCAN", "before_relaxation": {"source": "a calculated one from the Materials Project", "space_group": "Pbam", "cell": {"a": 5.972, "b": 11.561, "c": 3.622}, "sites": [["Dy", "4g", 0.126, 0.1503, 0], ["Re", "4g", 0.1326, 0.4126, 0], ["B", "4h", 0.0226, 0.692, 0.5], ["B", "4h", 0.1137, 0.5472, 0.5], ["B", "4h", 0.1362, 0.9686, 0.5], ["B", "4h", 0.2126, 0.8153, 0.5]]}}, "notes_on_the_results": {"notes": ["The relaxed crystal is itself among the listed phases, one from the Materials Project, and the Materials Project or the COD lists a sample in its space group.", "No lower state came from starting with parallel or opposed spins."]}, "run_times": {"relaxation_and_ground_state": ["The learned potential PET-OMat, first guess at the structure, which DFT may not use (24 atoms): 9 s on 4 vCPUs (Intel Xeon).", "Our DFT code, r²SCAN single point, 3 runs (24 atoms): from 23 s (144 k-points, light settings) to 25 s (150 k-points, light settings) on 4 vCPUs (AMD EPYC), summing to 73 s.", "Our DFT code, r²SCAN single point, 9 runs: from 13 s (24 atoms, 150 k-points, spin-polarised, light settings) to 50 s (48 atoms, 72 k-points, spin-polarised, light settings) on 16 vCPUs (AMD EPYC), summing to 3.1 min.", "Our DFT code, r²SCAN relaxation (24 atoms, 160 k-points, 5 steps): 12 s on 16 vCPUs (AMD EPYC).", "Our DFT code, r²SCAN single point with band energies (24 atoms, 210 k-points, bands at 179 k-points): 16 s on 16 vCPUs (AMD EPYC)."]}}